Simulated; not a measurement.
{"formula": "BaNiN", "space_group": "P4_2/mmc", "property": "band gap", "method": {"name": "HSE06, without phonons or spin–orbit coupling", "program": "dft", "known_error": "In our tests HSE06 left no gap in two magnets that are measured to have one of about 1 eV or more."}, "notes": ["The calculation keeps the crystal's symmetry, so it could miss a gap that needs orbitals or charges to order, or atoms to pair."], "caution": "Some of these results are doubtful; see the notes after them.", "structure": {"cell": {"a": 3.613, "c": 8.527}, "sites": [["Ba", "2e", 0, 0, 0.25], ["Ni", "2b", 0.5, 0.5, 0], ["N", "2c", 0, 0.5, 0]], "relaxed_in": "r²SCAN", "starting_structure": "a calculated one from the Alexandria database"}, "values": {"band_gap_eV": 0.0, "sizes_of_the_largest_moments_within_atomic_spheres_μB": {"Ni": 0.81, "N": 0.29}}, "ground_state": {"method": "r²SCAN", "program": "dft", "energy_above_hull_meV_per_atom": 71, "band_gap_eV": 0.0, "magnetic_order": "ferromagnetic", "kind_of_order_is_decided_in_this_method": false}, "notes_on_the_results": {"notes": ["Neither spin has a gap at the Fermi level in HSE06.", "HSE06's run for the gap ends with other moments than the ground state's: the net moment per formula unit goes from 0.14 to 1.01 μB and the moment on one Ni goes from 0.10 to 0.81 μB.", "The remaining notes are on the crystal's structure and ground state.", "The crystal lies 71 meV per atom above another structure of this formula, a measured one (COD 1534796) in space group Pnma.", "The magnetic order is undecided, since a rougher run with opposed spins, which are slight within the atomic spheres, ended near or below parallel spins and wasn't followed up. DFT often gives a metal weak moments that the real one lacks, so this one's may not be real."]}, "run_times": {"this_property": ["HSE06 single point with band energies (6 atoms, 128 k-points, bands at 8 k-points, spin-polarised): 47 s on 16 vCPUs (Intel Xeon).", "PBEsol+U single point (6 atoms, 32 k-points, spin-polarised): 5 s on 4 vCPUs (Intel Xeon).", "HSE06 single point (6 atoms, 128 k-points, spin-polarised): 53 s on 16 vCPUs (Intel Xeon).", "Together these used 27 vCPU-minutes."]}}